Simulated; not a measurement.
{"material": "amorphous Si₈₆Al₁₄ oxynitride with 28% N", "family": "silicate, aluminate and oxynitride glasses", "design": {"Al": 14, "Mg": 0, "Sr": 0, "La": 0, "Y": 0, "Sc": 0, "Ta": 0, "Ti": 0, "nitrogen": 28}, "nominal_atomic_percent": {"Si": 31.93, "Al": 5.2, "O": 45.26, "N": 17.6}, "method": "A learned potential (a NEP fitted to r²SCAN) cooled 16 melts of about 403 atoms from 4144 K at 7 K/ps in LAMMPS. Anions were kept from pairing in the melts, and any percentage of N in the name is of the anions. The densities and neighbours are the potential's, at 300 K, over the 16 that stayed amorphous. The mean coordination counts the anions around a cation, which lie within 2.4 Å of Al and 2.1 Å of Si, or 0.1 Å more for nitrogen. The neighbours are counted in the same way. The rest are means over small cells, which the potential quenched faster. r²SCAN in the DFT code relaxed the atoms without spin, in a cell whose volume the potential had set, and HSE06 was run on the result. A gap lies between a cell's highest filled and lowest empty levels at Γ, so tail and defect states count. The formation energy is from the elements' crystals and O₂ and N₂ molecules, with no correction. The quench is many orders of magnitude faster than any real melt's, and the glass has no hydrogen or pores, so a deposited film may be denser or lighter. This composition may crystallise, unmix or lose nitrogen when it is really melted.", "check_against_measurements": {"summary": "This method's density was compared with 56 measurements on bulk silicate, aluminate and oxynitride glasses, of which 23 were new after the potential's last refit. It was 4% low on average and 11% low at worst, in the only glass with Ta, and a change between two glasses was off by 3.7% (root mean square). Only one glass had Ti, and every one with nitrogen also had Mg, Sr, Sc, Y or La. The number density is the same quantity over the known mean mass, so it has the same errors. No deposited film was compared, and nor was any gap, formation energy or coordination number.", "properties": {"density": {"bar": "met", "least_change_taken_as_resolved": "8%"}, "number density": {"bar": "met", "least_change_taken_as_resolved": "8%"}}}, "density_g_per_cm3": {"mean": 2.574, "standard_error": 0.013}, "atoms_per_nm3": {"mean": 77.188, "standard_error": 0.394}, "mean_coordination": {"mean": 4.01, "standard_error": 0.004}, "formation_energy_ev_per_atom": {"mean": -2.31, "standard_error": 0.008}, "r2scan_gap_ev": {"mean": 3.943, "standard_error": 0.078}, "hse06_gap_ev": {"mean": 4.912, "standard_error": 0.082}, "each_glass_density_g_per_cm3": [2.646, 2.618, 2.568, 2.472, 2.568, 2.497, 2.583, 2.603, 2.57, 2.585, 2.576, 2.62, 2.527, 2.508, 2.571, 2.665], "neighbours": {"Al": {"O": {"number": 2.812, "distance_angstrom": 1.811}, "N": {"number": 1.272, "distance_angstrom": 1.885}}, "Si": {"O": {"number": 2.539, "distance_angstrom": 1.637}, "N": {"number": 1.459, "distance_angstrom": 1.734}}}, "small_cells": {"asked": 6, "relaxed": 6, "with_hse06": 6, "whose_relaxation_ended_early": 0, "with_crystalline_order": 0}, "run_times": ["a learned potential's quench at 7 K/ps in LAMMPS, 4 melts to a run, 4 runs (399 to 404 atoms): 4,916 to 4,999 s each on 4 vCPUs (AMD EPYC).", "a learned potential's quench of 6 small cells in LAMMPS (81 atoms): 252 s on 4 vCPUs (AMD EPYC).", "r²SCAN relaxation, 6 runs (78 to 81 atoms): 15 to 38 s each on 16 vCPUs (AMD EPYC).", "r²SCAN single point, 6 runs (78 to 81 atoms): 6 to 11 s each on 16 vCPUs (AMD EPYC).", "HSE06 single point, 6 runs (78 to 81 atoms): 13 to 22 s each on 16 vCPUs (AMD EPYC)."]}